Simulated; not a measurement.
{"fragment": "SiHCl", "formula": "SiHCl", "face": "TiSi(210)", "about": "Part of a network of reactions for the thermal atomic layer deposition of TiSi on itself. The slab was cut from the crystal at rev-vdW-DF2's lattice (a = 6.520, b = 3.632, c = 4.994 Å), and is 8.2 Å thick, with its lowest 56% of atoms held and Si outermost. In rev-vdW-DF2 it had the lowest surface energy of 38 endings of 9 low-index faces that aren't polar, each in its smallest cell, at chemical potentials midway between those of the film's equilibria with its two neighbouring solids. In rev-vdW-DF2's tests of this slab with Cl, CO and an adatom, a finer k-mesh than the energies' moved an energy of adsorption by up to 0.005 eV (0.3%), a wider cell (where the site was the same) by 0.006 eV (0.4%), and more held layers by 0.03 eV (1.6%), where the percentages are of those energies' mean size.", "method": "Plane-wave PAW DFT. rev-vdW-DF2 made the structures and vibrations, from starts that learned potentials proposed, and r²SCAN+rVV10, optB88-vdW and RPBE are single points on those structures. optB88-vdW is close kin to rev-vdW-DF2, so their agreement shows little, and RPBE has no dispersion, so it binds large fragments too weakly. A star marks what is adsorbed. Each fragment is alone in its cell on a clean face, where a film that grows is crowded and rough. Energies are electronic, with no zero-point energy unless they say so. The slab is Ti32Si32, with its lowest 36 atoms held, in a cell of 0.97 nm² by 25 Å, with a dipole correction. Its k-mesh is 2×2 shifted for structures and 3×3 shifted for energies, which are extrapolated from a Gaussian smearing of 0.2 eV. Each energy had a search for lower electronic states. rev-vdW-DF2's also tested for a magnet, and the other methods have spin only where it found one. Free molecules and solids were relaxed in rev-vdW-DF2 too, in cells and meshes of their own, and each method has one cutoff for them and the slab. Atoms count as bonded within 1.22 times the sum of their covalent radii plus 0.1 Å, and hollows of different stacking aren't told apart. Wavenumbers are with the slab held still, so by the reduced mass the stretch of a bond to one of its atoms is too low, by up to about half where that atom is much the lighter.", "search": "The learned potential PET-MAD relaxed 40 starts, which were made by docking it at random sites. It then tried 16 changes to the lowest. Another learned potential relaxed 96 more starts. DFT relaxed 5 of the proposed structures.", "known_errors": ["Against 9 binding energies of H, O and small molecules on Ru, Rh and Ir, derived from measurements, the mean absolute error was 0.33 eV (29% of the mean size) in rev-vdW-DF2, 0.49 (43%) in r²SCAN+rVV10, 0.33 (29%) in optB88-vdW and 0.29 (25%) in RPBE. In rev-vdW-DF2, all of them were too strong. RPBE's error is mostly that of NH₃ and two alkanes, which it binds too weakly or not at all. In rev-vdW-DF2, 7 differences between them of over 0.2 eV (0.61 on average) were 25% off, and 100% had the right sign. So rev-vdW-DF2 missed our pass mark (0.2 eV and 25%, with differences under 50% off and 85% right in sign). Trends between faces are barely tested. No measured case had a halogen, a precursor or a large ligand, or was on Mo or a compound.", "A random 75 early fragments were searched again, about three times as hard and from another seed. In rev-vdW-DF2 that found a state over 0.1 eV lower (3% of a mean formation energy) in 6 of them, by at most 0.8 eV. The larger ones among them had had about 50 to 65 starts on PET-MAD, where later ones have 112."], "formation_energy_eV": {"reaction": "SiH4(g) + HCl(g) → SiHCl* + 2 H2(g)", "rev-vdW-DF2": -1.63, "r²SCAN+rVV10": -1.57, "optB88-vdW": -1.59, "RPBE": -0.89, "range": "0.74 eV, 52% of their mean size (0.06 eV without RPBE)", "signs": "agree"}, "in_rev-vdW-DF2": {"bonded": "Si to 1 Si and 2 Ti; Cl to 1 Ti", "bonds_to_the_slab_Å": {"Si1–Si(s)": [2.46], "Si1–Ti(s)": [2.48, 2.95], "Cl3–Ti(s)": [2.5]}, "own_bonds_Å": {"Si1–H2": 1.5, "Si1–Cl3": 2.27}, "bader_charge_e": -0.46, "bader_charges_e": {"Si1": 0.86, "H2": -0.61, "Cl3": -0.71}, "work_function_eV": {"clean": 4.59, "with_it": 4.63}, "d_band_centre_of_the_bonded_atoms_when_clean_eV": 1.05, "largest_move_of_a_slab_atom_Å": 0.19, "wavenumbers_cm-1": "79 101 175 199 265 323 406 704 2071", "poses_and_their_eV_above_it_on_the_structures_mesh": [["Si to 1 Si and 2 Ti; Cl to 1 Ti", 0.0], ["Si to 1 Si and 2 Ti; Cl to 1 Ti", 0.05], ["Si to 1 Si and 2 Ti; H to 1 Ti", 0.27], ["Si to 1 Si and 1 Ti; Cl to 1 Ti", 0.3]], "structure_Å": "Si1 0.00 0.00 1.47; H2 0.88 0.02 2.69; Cl3 -1.26 -1.74 2.20; Ti(s) -0.34 0.89 -0.81; Ti(s) -0.96 -2.20 -0.24; Si(s) 1.47 -1.29 -0.02"}, "run_times": ["a search for a fragment's poses with the learned potential PET-MAD (67 atoms): 78 s on 16 vCPUs (AMD EPYC).", "relaxations with a learned potential, and not DFT (67 atoms): 16 s on one shared H100.", "rev-vdW-DF2 relaxation of a slab, 6 runs (64 to 67 atoms): 40 to 131 s each on 16 vCPUs (AMD EPYC, Intel Xeon).", "rev-vdW-DF2 single point on a slab, with a search for lower electronic states, 3 runs (64 to 67 atoms): 60 to 227 s each on 16 vCPUs (AMD EPYC, Intel Xeon).", "r²SCAN+rVV10 single point on a slab, with a search for lower electronic states, 2 runs (64 to 67 atoms): 177 to 346 s each on 16 vCPUs (Intel Xeon).", "optB88-vdW single point on a slab, with a search for lower electronic states, 2 runs (64 to 67 atoms): 61 to 72 s each on 16 vCPUs (Intel Xeon).", "RPBE single point on a slab, with a search for lower electronic states, 2 runs (64 to 67 atoms): 32 to 46 s each on 16 vCPUs (Intel Xeon).", "rev-vdW-DF2 force constants of an adsorbate by finite differences in the DFT code (67 atoms): 212 s on 16 vCPUs (Intel Xeon)."]}